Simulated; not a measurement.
{"formula": "CsOs2O6", "space_group": "Fd-3m", "property": "sound speeds, the Debye temperature, and rough estimates of the thermal conductivity", "method": {"name": "Christoffel's equation for sound, starting from the crystal as relaxed in r²SCAN+rVV10", "program": "dft", "run_in": "r²SCAN+rVV10", "by_quantity": ["Debye temperature, longitudinal speed of sound, transverse speed of sound: r²SCAN+rVV10, from the elastic constants"], "in_general": "The elastic constants, from strained cells in the ground state's own method, give the speeds and the Debye temperature. Cahill's model gives the conductivity of a glass, and Slack's formula a rough one for the crystal, with no scattering calculated and the anharmonicity guessed from Poisson's ratio. In our test on 51 measured crystals, with r²SCAN's elastic constants, Slack's was typically off by a factor of 2.6, either way. The ground state's own program gives the stresses. Our own scripts fit the elastic constants to them, and apply the published formulas.", "caveats": ["The ground state's runs didn't search the filling of the open d or f shell, so a state of lower energy, perhaps with a gap, may have been missed."]}, "structure": {"origin_choice": 2, "cell": {"a": 10.122}, "sites": [["Cs", "8a", 0.125, 0.125, 0.125], ["Os", "16d", 0.5, 0.5, 0.5], ["O", "48f", 0.4349, 0.125, 0.125]], "relaxed_in": "r²SCAN+rVV10", "starting_structure": "a calculated one from the Materials Project"}, "values": {"longitudinal_sound_speed_of_a_polycrystal_in_km/s": 5.83, "shear_sound_speed_of_a_polycrystal_in_km/s": 3.37, "Debye_mean_of_the_sound_speeds_in_km/s": 3.74, "highest_sound_speed_in_any_direction_in_km/s": 5.93, "lowest_sound_speed_in_any_direction_in_km/s": 3.18, "acoustic_impedance_of_a_polycrystal_in_MRayl": 45.5, "Debye_temperature_from_the_elastic_constants_in_K": 458, "least_lattice_thermal_conductivity_at_300_K_by_Cahill's_model_in_W/(m_K)": 1.03, "lattice_thermal_conductivity_at_300_K_by_Slack's_formula_in_W/(m_K)": null}, "notes_on_the_results": {"notes": ["Sound, from the elastic constants by the DFT code's r²SCAN+rVV10: in a polycrystal 5.83 km/s lengthwise and 3.37 in shear, from a bulk modulus of 146 GPa, a shear modulus of 88.8 GPa and a density of 7.81 g/cm³. Its acoustic impedance is 45.5 MRayl.", "The three waves' speeds in km/s are 5.68, 3.51 and 3.51 along a. Over all directions they range from 3.18 to 5.93.", "Debye temperature: 458 K, from a mean speed of 3.74 km/s, which is over the single crystal's directions and weights the slowest waves most.", "Cahill's model gives 1.03 W/(m K) at 300 K for the conductivity that its lattice would have as a glass, which is roughly the least that it could have.", "In r²SCAN+rVV10 it is a metal, whose electrons carry and scatter heat, so Slack's estimate is left out."]}, "run_times": {"this_calculation": ["r²SCAN+rVV10 relaxation in a fixed cell for the elastic constants, 5 runs (36 atoms, 567 k-points, spin-polarised): from 4.1 min (3 steps) to 43 min (9 steps) on 16 vCPUs (AMD EPYC), summing to 1.9 h."]}}